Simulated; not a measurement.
{"series": "Mo(CO)2(NO)* → Mo(CO)(NO)* + CO*, on the clean faces of conductors", "what_changes": "the face", "about": "These values are gathered from the members' own records, and the series may have further members that aren't given here. A pair of members is compared in the methods that have both. The methods disagree on it if two put it in opposite orders, each by more than any stated margin, and it's otherwise too close to tell if one is within that margin. Signs are counted likewise. A percentage is null where the mean size is within the margin. Agreement between methods doesn't show that they're right.", "quantities": [{"quantity": "the reaction's energy, in eV", "methods_and_checks": ["Plane-wave PAW DFT. rev-vdW-DF2 made the structures and vibrations, from starts that learned potentials proposed, and r²SCAN+rVV10, optB88-vdW and RPBE are single points on those structures. optB88-vdW is close kin to rev-vdW-DF2, so their agreement shows little, and RPBE has no dispersion, so it binds large fragments too weakly. A star marks what is adsorbed. Each fragment is alone in its cell on a clean face, where a film that grows is crowded and rough. Energies are electronic, with no zero-point energy unless they say so. Against 9 binding energies of H, O and small molecules on Ru, Rh and Ir, derived from measurements, the mean absolute error was 0.33 eV (29% of the mean size) in rev-vdW-DF2, 0.49 (43%) in r²SCAN+rVV10, 0.33 (29%) in optB88-vdW and 0.29 (25%) in RPBE. In rev-vdW-DF2, all of them were too strong. RPBE's error is mostly that of NH₃ and two alkanes, which it binds too weakly or not at all. In rev-vdW-DF2, 7 differences between them of over 0.2 eV (0.61 on average) were 25% off, and 100% had the right sign. So rev-vdW-DF2 missed our pass mark (0.2 eV and 25%, with differences under 50% off and 85% right in sign). Trends between faces are barely tested. No measured case had a halogen, a precursor or a large ligand, or was on Mo or a compound. In all 26 whole reactions that were checked against tabulated enthalpies (of metal halides, carbonyls and RuO₄), all four methods put the way from the gaseous precursor to the film too far uphill, by a mean 1.6 to 1.9 eV a molecule (47% to 57% of the mean size). Their spread doesn't show this error, and how it's shared among the steps is unknown."], "members": [{"member": "Mo(110)", "rev-vdW-DF2": 0.09, "r²SCAN+rVV10": 0.06, "optB88-vdW": 0.04, "RPBE": 0.01}, {"member": "Mo(111)", "rev-vdW-DF2": -0.15, "r²SCAN+rVV10": -0.08, "optB88-vdW": -0.11, "RPBE": -0.26}, {"member": "Mo(321)", "rev-vdW-DF2": -0.04, "r²SCAN+rVV10": 0.01, "optB88-vdW": -0.12, "RPBE": -0.4}], "agreement": {"margin": 0.05, "all methods but RPBE": {"on_each_member's_sign": {"agree": 1, "disagree": 0, "too_close_to_tell": 2}, "on_each_pair's_order": {"agree": 1, "disagree": 0, "too_close_to_tell": 2}}, "all methods": {"on_each_member's_sign": {"agree": 1, "disagree": 0, "too_close_to_tell": 2}, "on_each_pair's_order": {"agree": 1, "disagree": 1, "too_close_to_tell": 1}}, "r²SCAN+rVV10 against rev-vdW-DF2": {"on_each_member's_sign": {"agree": 2, "disagree": 0, "too_close_to_tell": 1}, "on_each_pair's_order": {"agree": 2, "disagree": 0, "too_close_to_tell": 1}, "mean_difference": 0.03, "mean_absolute_difference_as_percent_of_the_mean_size": 53.6, "mean_absolute_difference_in_changes_between_members_as_percent_of_their_mean_size": 41.7}, "optB88-vdW against rev-vdW-DF2": {"on_each_member's_sign": {"agree": 1, "disagree": 0, "too_close_to_tell": 2}, "on_each_pair's_order": {"agree": 2, "disagree": 0, "too_close_to_tell": 1}, "mean_difference": -0.03, "mean_absolute_difference_as_percent_of_the_mean_size": 60.7, "mean_absolute_difference_in_changes_between_members_as_percent_of_their_mean_size": 50.0}, "RPBE against rev-vdW-DF2": {"on_each_member's_sign": {"agree": 1, "disagree": 0, "too_close_to_tell": 2}, "on_each_pair's_order": {"agree": 2, "disagree": 1}, "mean_difference": -0.183, "mean_absolute_difference_as_percent_of_the_mean_size": 196.4, "mean_absolute_difference_in_changes_between_members_as_percent_of_their_mean_size": 116.7}}}, {"quantity": "the barrier, as the rise from the reactants to the highest of them, the top and the products, in eV", "methods_and_checks": ["Plane-wave PAW DFT. rev-vdW-DF2 made the structures and vibrations, from starts that learned potentials proposed, and r²SCAN+rVV10, optB88-vdW and RPBE are single points on those structures. optB88-vdW is close kin to rev-vdW-DF2, so their agreement shows little, and RPBE has no dispersion, so it binds large fragments too weakly. A star marks what is adsorbed. Each fragment is alone in its cell on a clean face, where a film that grows is crowded and rough. Energies are electronic, with no zero-point energy unless they say so. Against 15 barriers of small molecules on Ru, Rh, Ir and NiAl, derived from measurements (three are those of functionals that match molecular beams, one of them RPBE), the mean absolute error was 0.41 eV (46% of the mean size) in rev-vdW-DF2, 0.50 (55%) in r²SCAN+rVV10, 0.35 (39%) in optB88-vdW and 0.16 (18%) in RPBE. On average rev-vdW-DF2 put the 7 from the gas 0.56 eV (77%) too low, the 5 splittings on the surface 0.29 eV (31%) too low and the 3 recombinations 0.28 eV (22%) too high. In rev-vdW-DF2, 29 differences between them of over 0.2 eV (0.87 on average) were 58% off, and 86% had the right sign. So rev-vdW-DF2 missed our pass mark (0.2 eV and 25%, with differences under 50% off and 85% right in sign). RPBE met it. Trends between faces are barely tested. No measured case had a halogen, a precursor or a large ligand, or was on Mo or a silicide. In all 26 whole reactions that were checked against tabulated enthalpies (of metal halides, carbonyls and RuO₄), all four methods put the way from the gaseous precursor to the film too far uphill, by a mean 1.6 to 1.9 eV a molecule (47% to 57% of the mean size). Their spread doesn't show this error, and how it's shared among the steps is unknown."], "members": [{"member": "Mo(110)", "rev-vdW-DF2": 0.53, "r²SCAN+rVV10": 0.53, "optB88-vdW": 0.46, "RPBE": 0.4}, {"member": "Mo(111)", "note": "Further bonds part past its top.", "rev-vdW-DF2": 0.06, "r²SCAN+rVV10": 0.09, "optB88-vdW": 0.05, "RPBE": 0.0}, {"member": "Mo(321)", "note": "On a rigid slab the saddle has no imaginary mode, so its lowest one is left out of the rates.", "rev-vdW-DF2": 0.54, "r²SCAN+rVV10": 0.55, "optB88-vdW": 0.54, "RPBE": 0.53}], "agreement": {"margin": 0.05, "all methods but RPBE": {"on_each_member's_sign": {"agree": 2, "disagree": 0, "too_close_to_tell": 1}, "on_each_pair's_order": {"agree": 2, "disagree": 0, "too_close_to_tell": 1}}, "all methods": {"on_each_member's_sign": {"agree": 2, "disagree": 0, "too_close_to_tell": 1}, "on_each_pair's_order": {"agree": 2, "disagree": 0, "too_close_to_tell": 1}}, "r²SCAN+rVV10 against rev-vdW-DF2": {"on_each_member's_sign": {"agree": 3, "disagree": 0}, "on_each_pair's_order": {"agree": 2, "disagree": 0, "too_close_to_tell": 1}, "mean_difference": 0.0133, "mean_absolute_difference_as_percent_of_the_mean_size": 3.5, "mean_absolute_difference_in_changes_between_members_as_percent_of_their_mean_size": 6.2}, "optB88-vdW against rev-vdW-DF2": {"on_each_member's_sign": {"agree": 2, "disagree": 0, "too_close_to_tell": 1}, "on_each_pair's_order": {"agree": 2, "disagree": 0, "too_close_to_tell": 1}, "mean_difference": -0.0267, "mean_absolute_difference_as_percent_of_the_mean_size": 7.1, "mean_absolute_difference_in_changes_between_members_as_percent_of_their_mean_size": 14.6}, "RPBE against rev-vdW-DF2": {"on_each_member's_sign": {"agree": 2, "disagree": 0, "too_close_to_tell": 1}, "on_each_pair's_order": {"agree": 2, "disagree": 0, "too_close_to_tell": 1}, "mean_difference": -0.0667, "mean_absolute_difference_as_percent_of_the_mean_size": 17.7, "mean_absolute_difference_in_changes_between_members_as_percent_of_their_mean_size": 25.0}}}]}